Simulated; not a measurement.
{"material": "amorphous Ti₀.₆Nb₀.₄O₂.₂ on 4H-SiC", "family": "amorphous insulators on GaN and silicon carbide", "design": {"channel": "4H-SiC", "host": "Ti", "guest": "Nb", "share": 0.4, "nitrogen": 0}, "what": "one cell of amorphous Ti₀.₆Nb₀.₄O₂.₂", "formula": "Nb12Ti18O66", "method": "Quenched from the melt with the learned potential PET-MAD, which also gave the vibrations, and relaxed with its cell in r²SCAN (our DFT code). The gap with vibrations is from one snapshot, so its difference from the gap at rest is noisy. A gap is at Γ. It passes over one filled level for every 20 anions, and up to as many empty ones that are spread over fewer than ten atoms. The optical permittivity is from r²SCAN in VASP.", "check_against_measurements": {"summary": "Barriers for holes were compared with 18 photoemission values from three groups, mostly of simple oxides on GaN. A change of insulator within one group's values was 0.63 eV off, against 1.03 eV for predicting no change, but among the metal oxides alone it was hardly better than predicting no change. Barriers for electrons failed the same check (1.6 eV off, no better than no change), and oxynitrides, the interface's own dipole and the other properties are unchecked.", "properties": {"barrier for holes": {"bar": "missed, with an error in a change of 0.63 eV, where 0.5 was allowed and predicting no change gives 1.03", "least_change_taken_as_resolved": "0.65 eV"}}, "failed": {"barrier for electrons": "an error in a change of 1.63 eV, against a bar of 0.50 and 1.60 for predicting no change"}}, "known_limit": "Against 12 measured cases on GaN and SiC, ten of this method's conduction edges were within about 0.8 eV, as often high as low. MgO's was about 3 eV too low, and that of an oxide of Al and Ti 1.5 eV too high. So a change in the barrier for electrons between insulators was no better than predicting none.", "caveats": ["By our own rule, a cell is partly crystallised if its cations' strongest Bragg peak is over half a perfect crystal's. Glassy ones have 0.15 to 0.4 of it, and some lie between.", "The hybrid's gaps of these glasses can miss those of real films by about 2 eV either way. Silica's is 9.9 eV against a measured 8.9 (Afanas'ev and Stesmans, 2000), and MgO's barriers on GaN are 2.3 eV for holes and 0.1 for electrons, against a measured 1.2 and 2.8 (Supardan and colleagues, 2019)."], "quench_ps": 14.1, "partly_crystallised": false, "density_g_cm3": 3.144, "optical_permittivity_zz": 3.808, "gap_ev": {"r2scan": 3.485, "hse06": 4.652, "dielectric_dependent_pbe0": 5.539, "dielectric_dependent_pbe0_with_vibrations": 5.14}, "cations": {"Nb": {"anions_around": 5.167, "median_bond_angstrom": 1.927}, "Ti": {"anions_around": 5.0, "median_bond_angstrom": 1.868}}, "largest_force_left_ev_angstrom": 0.048, "structure_from_learned_potential": {"lattice_angstrom": [[11.653, 0.0, 0.0], [0.0, 11.653, 0.0], [0.0, 0.0, 11.653]], "sites_fractional": [["Ti", 0.3318, 0.3699, 0.6038], ["Nb", 0.7442, 0.4869, 0.6387], ["O", 0.0828, 0.3624, 0.2212], ["Nb", 0.9756, 0.0339, 0.2154], ["O", 0.6801, 0.5356, 0.2367], ["O", 0.9457, 0.5709, 0.2934], ["O", 0.86, 0.9444, 0.1361], ["Ti", 0.2047, 0.0801, 0.3025], ["O", 0.0541, 0.1168, 0.3414], ["O", 0.4515, 0.1791, 0.0082], ["O", 0.7686, 0.4715, 0.7968], ["O", 0.9952, 0.0025, 0.7807], ["Nb", 0.9389, 0.8506, 0.7776], ["O", 0.6716, 0.8266, 0.0582], ["O", 0.6138, 0.685, 0.4101], ["O", 0.278, 0.9135, 0.6788], ["O", 0.6683, 0.5225, 0.993], ["O", 0.0803, 0.554, 0.0782], ["O", 0.9963, 0.3899, 0.4406], ["O", 0.8524, 0.3661, 0.245], ["Nb", 0.5399, 0.2316, 0.1491], ["O", 0.3125, 0.1115, 0.1769], ["Ti", 0.0676, 0.5798, 0.714], ["O", 0.9499, 0.1627, 0.1148], ["Ti", 0.2856, 0.8429, 0.9811], ["O", 0.4446, 0.2781, 0.5431], ["Ti", 0.7411, 0.6267, 0.3434], ["O", 0.9608, 0.5929, 0.867], ["O", 0.2226, 0.4842, 0.365], ["O", 0.8038, 0.7461, 0.2512], ["Nb", 0.3174, 0.7559, 0.7021], ["Ti", 0.3917, 0.7215, 0.23], ["Ti", 0.8209, 0.7989, 0.0987], ["Ti", 0.1967, 0.9265, 0.5434], ["O", 0.9683, 0.8949, 0.344], ["O", 0.9127, 0.1493, 0.5649], ["O", 0.1088, 0.4523, 0.7973], ["Ti", 0.9834, 0.7455, 0.2946], ["O", 0.2111, 0.2501, 0.9695], ["O", 0.5398, 0.2581, 0.3065], ["O", 0.4747, 0.6308, 0.1394], ["Ti", 0.9005, 0.8619, 0.5051], ["Ti", 0.5803, 0.5174, 0.1177], ["Ti", 0.1757, 0.3188, 0.8273], ["O", 0.6879, 0.251, 0.0978], ["O", 0.2474, 0.2277, 0.3463], ["O", 0.0996, 0.5772, 0.5455], ["Nb", 0.0237, 0.6774, 0.9939], ["O", 0.8558, 0.6342, 0.0508], ["O", 0.2211, 0.6295, 0.7291], ["O", 0.8266, 0.1309, 0.2933], ["O", 0.0729, 0.2241, 0.7569], ["O", 0.5463, 0.4623, 0.4396], ["Ti", 0.5712, 0.3032, 0.4633], ["Ti", 0.9534, 0.5332, 0.4767], ["O", 0.4968, 0.3856, 0.1161], ["O", 0.9087, 0.7134, 0.4528], ["O", 0.4364, 0.9256, 0.024], ["O", 0.9982, 0.7681, 0.1396], ["O", 0.375, 0.6608, 0.3813], ["O", 0.1958, 0.3347, 0.5455], ["Nb", 0.553, 0.9162, 0.1241], ["O", 0.3589, 0.7777, 0.8603], ["Ti", 0.8027, 0.1133, 0.4514], ["Ti", 0.8192, 0.5139, 0.944], ["O", 0.8985, 0.8143, 0.9294], ["O", 0.1435, 0.7706, 0.9448], ["O", 0.2446, 0.9949, 0.9492], ["O", 0.1729, 0.0887, 0.5857], ["O", 0.5832, 0.0626, 0.1701], ["O", 0.2514, 0.9707, 0.4028], ["O", 0.9179, 0.5255, 0.6355], ["O", 0.2905, 0.7783, 0.1282], ["O", 0.6822, 0.3544, 0.5895], ["O", 0.6194, 0.5852, 0.6255], ["Ti", 0.8267, 0.2369, 0.1734], ["Nb", 0.9731, 0.4595, 0.172], ["Nb", 0.5024, 0.6034, 0.5035], ["O", 0.1226, 0.999, 0.1751], ["O", 0.0326, 0.9262, 0.5678], ["O", 0.7871, 0.9608, 0.4681], ["O", 0.833, 0.8427, 0.6613], ["O", 0.4894, 0.8419, 0.2511], ["O", 0.4462, 0.7225, 0.618], ["O", 0.3609, 0.5181, 0.5616], ["Nb", 0.0362, 0.1053, 0.6574], ["Nb", 0.3016, 0.1271, 0.0214], ["O", 0.1331, 0.7043, 0.3384], ["Nb", 0.1503, 0.3486, 0.3853], ["O", 0.6693, 0.1744, 0.473], ["Ti", 0.2185, 0.6345, 0.4428], ["O", 0.7887, 0.5267, 0.4646], ["O", 0.0385, 0.7435, 0.725], ["O", 0.311, 0.3315, 0.7552], ["O", 0.8938, 0.4056, 0.0299], ["O", 0.2292, 0.7653, 0.5394]]}, "structure_after_r2scan": {"lattice_angstrom": [[11.81, 0.256, -0.18], [0.256, 11.958, 0.048], [-0.18, 0.048, 11.348]], "sites_fractional": [["Ti", 0.3412, 0.3794, 0.6101], ["Nb", 0.7553, 0.4823, 0.6276], ["O", 0.0904, 0.3597, 0.2162], ["Nb", 0.9701, 0.0203, 0.2182], ["O", 0.6912, 0.5324, 0.2255], ["O", 0.9399, 0.5719, 0.2924], ["O", 0.8496, 0.9449, 0.1356], ["Ti", 0.1926, 0.0705, 0.3102], ["O", 0.0452, 0.1002, 0.3471], ["O", 0.4434, 0.189, 0.0252], ["O", 0.7794, 0.4659, 0.7901], ["O", 0.9965, 0.0091, 0.7856], ["Nb", 0.9505, 0.857, 0.7741], ["O", 0.6625, 0.845, 0.0507], ["O", 0.6045, 0.6773, 0.3967], ["O", 0.2731, 0.9008, 0.6847], ["O", 0.6682, 0.5385, 0.9764], ["O", 0.0688, 0.5584, 0.0888], ["O", 0.0105, 0.3966, 0.4362], ["O", 0.8614, 0.3583, 0.2463], ["Nb", 0.5466, 0.247, 0.1399], ["O", 0.2829, 0.1032, 0.1727], ["Ti", 0.0748, 0.5801, 0.7207], ["O", 0.9434, 0.1533, 0.1186], ["Ti", 0.275, 0.8434, 0.9856], ["O", 0.4525, 0.2876, 0.5501], ["Ti", 0.7381, 0.6277, 0.3341], ["O", 0.9624, 0.5955, 0.8651], ["O", 0.233, 0.4812, 0.3624], ["O", 0.7967, 0.7468, 0.2476], ["Nb", 0.317, 0.7436, 0.707], ["Ti", 0.4135, 0.7359, 0.2374], ["Ti", 0.8115, 0.8061, 0.092], ["Ti", 0.1891, 0.9157, 0.5488], ["O", 0.9635, 0.8871, 0.3462], ["O", 0.9003, 0.1404, 0.5634], ["O", 0.1133, 0.4505, 0.8054], ["Ti", 0.9796, 0.7387, 0.2967], ["O", 0.2136, 0.2308, 0.9524], ["O", 0.5418, 0.2692, 0.3026], ["O", 0.4893, 0.6457, 0.1394], ["Ti", 0.8983, 0.8585, 0.5051], ["Ti", 0.5865, 0.5287, 0.104], ["Ti", 0.1805, 0.3149, 0.8165], ["O", 0.6948, 0.2525, 0.0901], ["O", 0.2348, 0.2151, 0.3555], ["O", 0.1053, 0.5763, 0.5488], ["Nb", 0.0194, 0.6795, 0.997], ["O", 0.8469, 0.6519, 0.0351], ["O", 0.2284, 0.6203, 0.7398], ["O", 0.819, 0.1264, 0.3005], ["O", 0.0728, 0.2319, 0.7382], ["O", 0.5417, 0.4633, 0.4389], ["Ti", 0.5736, 0.3024, 0.464], ["Ti", 0.9625, 0.5378, 0.4774], ["O", 0.5108, 0.3991, 0.1011], ["O", 0.9143, 0.7119, 0.4575], ["O", 0.4244, 0.9615, 0.0246], ["O", 0.9872, 0.7698, 0.14], ["O", 0.3752, 0.6671, 0.3815], ["O", 0.209, 0.3408, 0.5508], ["Nb", 0.5505, 0.9375, 0.1225], ["O", 0.3545, 0.7767, 0.8701], ["Ti", 0.7854, 0.1017, 0.4571], ["Ti", 0.8202, 0.5269, 0.9352], ["O", 0.9029, 0.8235, 0.9242], ["O", 0.1431, 0.765, 0.9593], ["O", 0.2263, 0.988, 0.9487], ["O", 0.1617, 0.0756, 0.585], ["O", 0.5898, 0.0741, 0.1705], ["O", 0.2461, 0.9579, 0.4069], ["O", 0.9262, 0.5237, 0.635], ["O", 0.3047, 0.792, 0.1398], ["O", 0.6993, 0.3536, 0.5716], ["O", 0.628, 0.5786, 0.6212], ["Ti", 0.8263, 0.2298, 0.1804], ["Nb", 0.971, 0.454, 0.1773], ["Nb", 0.5034, 0.6005, 0.5016], ["O", 0.1133, 0.9809, 0.182], ["O", 0.0269, 0.916, 0.5781], ["O", 0.7784, 0.9527, 0.4644], ["O", 0.8372, 0.8426, 0.6629], ["O", 0.4997, 0.8597, 0.2525], ["O", 0.4476, 0.7102, 0.6296], ["O", 0.3602, 0.5248, 0.5586], ["Nb", 0.0303, 0.1054, 0.6588], ["Nb", 0.3037, 0.1099, 0.0183], ["O", 0.1276, 0.6932, 0.3384], ["Nb", 0.1597, 0.3517, 0.385], ["O", 0.6517, 0.1634, 0.4825], ["Ti", 0.2252, 0.6271, 0.4427], ["O", 0.7955, 0.5345, 0.46], ["O", 0.0479, 0.741, 0.7334], ["O", 0.3196, 0.3377, 0.7625], ["O", 0.8952, 0.422, 0.028], ["O", 0.227, 0.7555, 0.5437]]}, "run_times": ["r²SCAN and HSE06 on the channel's crystal in our DFT code (8 atoms): 8 s on 16 vCPUs (Intel Xeon).", "melt, quench and vibrations of the glass with PET-MAD, 6 runs (96 atoms): 1,550 to 1,651 s each on 4 vCPUs (AMD EPYC).", "r²SCAN relaxation of the glass in our DFT code, 6 runs (96 atoms): 234 to 542 s each on 16 vCPUs (AMD EPYC).", "levels of the glass in our DFT code, once with HSE06 and twice with dielectric-dependent PBE0, 6 runs (96 atoms): 279 to 1,022 s each on 16 vCPUs (AMD EPYC, Intel Xeon).", "melt and quench of the insulator on the channel with PET-MAD, 10 runs (276 atoms): 1,375 to 1,771 s each on 16 vCPUs (AMD EPYC).", "r²SCAN relaxation of the stack in our DFT code, 10 runs (372 atoms): 291 to 764 s each on 16 vCPUs (Intel Xeon)."]}